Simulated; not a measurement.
{"subject": "Segregation of S in place of Co to the coincidence interface of Si-terminated CoSi2(111) with bcc Ta(110)", "series": ["Guests in place of Co at the coincidence interface of Si-terminated CoSi2(111) with bcc Ta(110), in which the guest changes", "S in place of Co at the interfaces of CoSi2 (fluorite), in which the other material or the faces that meet changes"], "method": "Plane-wave PAW r²SCAN, at a cutoff of 510 eV, with no spin–orbit coupling, zero-point energy or entropy. The periodic cell has 184 sites and one guest for every 1.22 nm² of the interface, 9.9 Å from its images. Its size is fixed, and its second interface, whose atoms are held, is 12.5 Å away across the CoSi2. The learned potential PET-MAD proposed forms at the interface from 40 starts. r²SCAN relaxed 5 of those forms, mostly the likeliest to be lowest. The perfect crystal, in a cell of 96 sites, was searched likewise. Throughout, the perfect crystal included, the guest replaces one Co atom. It may prefer another sort of site, which isn't compared here. A guest beside a vacancy wasn't tried, and a large one may lie lower there. Nor was it tried on the sites of the Ta or inside that, where it may lie lower. Relaxations ran to 0.015 eV/Å, looser than the program's default, on 4 k-points with a Gaussian smearing of 0.25 eV. Each energy is a single point on 23 k-points, at a smearing of 0.15 eV, with a search for lower electronic states, extrapolated to no smearing. In those the program solves a few k-points and interpolates to the rest, which isn't its default, and the search's trials take a coarser mesh. The other cells' meshes are about as dense. The other methods are such single points on r²SCAN's lowest structures, scaled to their own volume of CoSi2: PBEsol (390 eV, lengths × 0.9993) and RPBE (390 eV, lengths × 1.0144). Neighbours are an element's atoms up to 1.25 times as far as its nearest. A segregation energy is a form's energy less that of the guest's lowest form in the perfect crystal, so a negative one means that the interface binds it. The perfect crystal's lowest form was also relaxed in r²SCAN in a cell of 324 sites. That changes its lowest energy by -0.10 eV in r²SCAN, and the segregation energies count from there. PBEsol and RPBE take r²SCAN's change. Whether the guest would dissolve or precipitate isn't tested.", "known_errors": "In our tests on 6 cases at interfaces, twice the area moved the lowest segregation energy by 0.04 eV on average (8% of the mean size, and at most 0.11 eV), and the change in the work of separation by 0.07 eV on average (8% of the mean size, and at most 0.18 eV). Harder searches on other potentials found a form over 0.05 eV lower, in the bulk or at the interface, in none of 20 random cases, and on the faces in 4 of 20. None of those tests had a compound wire or SiO2. ", "lab_check": "Too few measurements could be compared to pass or fail our segregation energies at interfaces. Against the only one, a loosely measured enthalpy at Al's interface with Al₂O₃, r²SCAN bound the guest too weakly, by 57% of the measured size.", "clean_interface": {"method": "r²SCAN", "surface_cells_of_wire_and_partner": [5, 8], "angle_between_their_shortest_lattice_vectors_deg": 24.7, "wire_strain_percent": 0, "partner_principal_strains_percent": [0.5, -1.5], "wire_thickness_A": 12.5, "partner_thickness_A": 9.2, "wire_atoms_in_a_full_layer": 30, "wire_atoms_added_at_the_interface": 0, "wires_outer_layers": [{"atoms": 30, "spacing_from_the_partners_first_layer_A": 2.74}], "pairs_across_the_interface": {"Co-Ta": {"shortest_A": 2.75, "within_3.55_A": {"pairs_per_nm2": 21.3, "mean_A": 3.1}}, "Si-Ta": {"shortest_A": 2.46, "within_3.37_A": {"pairs_per_nm2": 26.2, "mean_A": 2.78}}}, "a_layer_of_the_wire": "It has 3 planes, over which its values are means. The outermost plane is 2.08 Å from the partner's first layer.", "work_of_separation_J_m2": 3.91, "work_of_parting_one_layer_within_the_wire_J_m2": 3.05, "found_by": "learned potentials' searches over translations and the number of the wire's formula units, with the lowest forms relaxed in r²SCAN. The orientation and termination were chosen, and the interface was kept sharp."}, "in_the_perfect_crystal": [{"form": "in place of Co", "r²SCAN": {"site_without_the_guest": {"neighbours": "8 Si at a mean 2.30 Å", "Voronoi_volume_A3": 10.6}, "guest_to_neighbours_A": {"Si": [2.51, 2.51, 2.51, 2.51, 2.51, 2.51, 2.51, 2.51]}, "guest_Voronoi_volume_A3": 13.7, "largest_move_of_the_host_A": 0.21, "guest_Bader_charge_e": -1.42}}], "at_the_interface": [{"form": "in place of Co, 0.5 Å from the plane (the roomiest site)", "such_places_per_nm2": 1.63, "r²SCAN": {"site_without_the_guest": {"neighbours": "7 Si at a mean 2.37 Å and 3 Ta at a mean 3.05 Å", "Voronoi_volume_A3": 12.4}, "guest_off_that_site_A": 1.18, "guest_to_neighbours_A": {"Ta": [2.36, 2.44, 2.72], "Si": [2.55, 2.78, 2.83, 3.08, 3.15]}, "guest_Voronoi_volume_A3": 16.7, "largest_move_of_the_host_A": 1.24, "guest_Bader_charge_e": -1.1, "segregation_energy_eV": -0.19}}, {"form": "in place of Co, 0.5 Å from the plane", "such_places_per_nm2": 1.63, "r²SCAN": {"site_without_the_guest": {"neighbours": "7 Si at a mean 2.37 Å and 3 Ta at a mean 3.01 Å", "Voronoi_volume_A3": 12.2}, "guest_off_that_site_A": 1.21, "guest_to_neighbours_A": {"Ta": [2.38, 2.39, 2.63, 2.93], "Si": [2.44, 2.47, 2.71]}, "guest_Voronoi_volume_A3": 15.2, "largest_move_of_the_host_A": 0.94, "guest_Bader_charge_e": -1.26, "segregation_energy_eV": 0.01}}, {"form": "in place of Co, 0.3 Å from the plane", "such_places_per_nm2": 1.63, "r²SCAN": {"site_without_the_guest": {"neighbours": "7 Si at a mean 2.31 Å and 2 Ta at a mean 2.98 Å", "Voronoi_volume_A3": 11.7}, "guest_off_that_site_A": 1.43, "guest_to_neighbours_A": {"Si": [2.27, 2.43, 2.48], "Ta": [2.39, 2.39, 2.39]}, "guest_Voronoi_volume_A3": 13.9, "largest_move_of_the_host_A": 0.49, "guest_Bader_charge_e": -1.47, "segregation_energy_eV": 0.35}}, {"form": "in place of Co, 0.3 Å from the plane", "such_places_per_nm2": 1.63, "r²SCAN": {"site_without_the_guest": {"neighbours": "7 Si at a mean 2.31 Å and 3 Ta at a mean 3.20 Å", "Voronoi_volume_A3": 11.7}, "guest_off_that_site_A": 1.38, "guest_to_neighbours_A": {"Si": [2.23, 2.32, 2.77], "Ta": [2.35, 2.41, 2.45]}, "guest_Voronoi_volume_A3": 14.1, "largest_move_of_the_host_A": 0.33, "guest_Bader_charge_e": -1.5, "segregation_energy_eV": 0.45}}, {"form": "in place of Co, 2.2 Å from the plane (the tightest site)", "such_places_per_nm2": 1.63, "r²SCAN": {"site_without_the_guest": {"neighbours": "7 Si at a mean 2.23 Å", "Voronoi_volume_A3": 10.7}, "guest_off_that_site_A": 0.35, "guest_to_neighbours_A": {"Si": [2.19, 2.19, 2.25, 2.4, 2.54, 2.55, 2.67], "Ta": [2.86]}, "guest_Voronoi_volume_A3": 12.4, "largest_move_of_the_host_A": 0.33, "guest_Bader_charge_e": -1.87, "segregation_energy_eV": 1.13}}], "lowest_form": {"segregation_energy_eV": {"r²SCAN": -0.19, "PBEsol": -0.35, "RPBE": -0.34}, "agreement": "The methods agree on the sign. In r²SCAN, PBEsol and RPBE the interface binds the guest. They span 0.16 eV, or 46% of the largest."}, "cohesion": {"method": "The cell is parted between its two materials by 13 Å of vacuum, with a dipole correction, and relaxed. The change in the work of separation is the guest's energy on the faces less that in its lowest form at the interface (Rice and Wang's measure), so a positive one strengthens it and a negative one embrittles it. This is ideal brittle parting, with no plasticity, and it matters only as far as the guest gathers there. r²SCAN relaxed 2 of the potential's forms on the faces. The two materials stay joined at the cell's second interface.", "lab_check": "This sort missed its lab check, of the sign of a guest's effect on adhesion. With the guest in the lowest form that counted on either face, r²SCAN (in some cases r²SCAN+rVV10) had the right sign in 12 of 13 cases where it lowers a measured adhesion, and in 6 of 11 where it raises one (3 of 11 before we found values on oxides' faces unsound, and stopped counting them). With the guest kept on the wire's face those were 9 of 13 and 9 of 11. Most of the measurements are loose, and a bare face can be far more reactive than a real one.", "with_the_guest_on_the_face_of_the_wire": {"form": "1.1 Å beyond the outermost plane of the face of CoSi2, with one Co site left empty 1.8 Å away", "r²SCAN": {"site_without_the_guest": {"neighbours": "7 Si at a mean 2.28 Å"}, "guest_off_that_site_A": 1.83, "guest_to_neighbours_A": {"Si": [2.34, 2.34, 2.36]}, "largest_move_of_the_host_A": 0.12, "guest_Bader_charge_e": -1.2, "change_in_work_function_eV": -0.06, "segregation_energy_eV": -2.22}, "change_in_work_of_separation_eV_per_guest": {"r²SCAN": -2.03, "PBEsol": -1.67, "RPBE": -1.76}, "at_this_coverage": {"r²SCAN": {"J_m2": -0.27, "percent_of_the_clean_work": -6.8}}, "agreement": "The methods agree on the sign. In r²SCAN, PBEsol and RPBE it lowers the work of this parting, which isn't the easiest. They span 0.36 eV, or 18% of the largest."}, "with_the_guest_on_the_face_of_the_other_material": {"form": "1.7 Å beyond the outermost plane of the face of Ta, with one Co site left empty on the other face", "r²SCAN": {"site_without_the_guest": {"neighbours": "7 Si at a mean 2.28 Å"}, "guest_to_neighbours_A": {"Ta": [2.41, 2.41, 2.84, 2.84]}, "largest_move_of_the_host_A": 0.15, "guest_Bader_charge_e": -1.09, "change_in_work_function_eV": 0.02, "segregation_energy_eV": -4.14}, "change_in_work_of_separation_eV_per_guest": {"r²SCAN": -3.95, "PBEsol": -3.26, "RPBE": -3.47}, "at_this_coverage": {"r²SCAN": {"J_m2": -0.52, "percent_of_the_clean_work": -13.2}}, "agreement": "The methods agree on the sign. In r²SCAN, PBEsol and RPBE it lowers the work of separation of the interface. They span 0.69 eV, or 17% of the largest."}, "notes_on_the_results": {"doubts": ["The clean CoSi2 parts more easily within itself, so this isn't where the joint would break, and its own atoms may also gain by staying on the other face."]}}, "structure": {"about": "The lowest form at the interface, relaxed in r²SCAN, in Å, from the guest outwards. The interface is normal to z.", "cell": [[-7.517, 6.51, 0.0], [-11.276, -6.51, 0.0], [-0.964, 0.366, 21.66]], "atoms": "S 0.00 0.00 0.00; Ta -1.28 -0.51 1.91; Ta 1.60 1.14 1.45; Si 0.24 -1.64 -1.93; Ta 1.21 -1.82 1.63; Si 2.66 -0.80 -0.12; Si -2.61 -1.09 -0.05; Ta -1.13 2.34 1.52; Si 0.27 3.03 -0.48; Si -1.66 1.79 -1.99; Si 2.00 1.74 -2.15; Co -1.74 -2.67 -1.40; Co 2.12 -2.73 -1.02; Si 0.28 0.69 -3.54; Si 0.07 -3.62 -0.55; Co -3.46 0.49 -1.42; Ta -1.63 -3.27 1.47; Ta 0.17 0.31 3.99; Co 3.78 0.80 -1.10; Ta -3.84 0.70 1.53; Si -3.53 2.46 -0.56; Co 0.23 -1.46 -4.16; Co -1.79 3.94 -0.92; Ta 4.22 -0.12 1.74; Si -3.68 -1.65 -2.17; Ta 1.86 3.98 1.44; Si 3.94 -1.55 -1.99; Co 1.83 3.97 -1.69; Si 3.54 3.05 -0.65; Ta -0.15 -2.59 3.94; Si -1.70 -2.61 -3.62; Si 2.10 -2.65 -3.42; Co -1.61 1.74 -4.25; Ta -2.49 1.51 3.92; Ta 2.70 -0.98 3.96; Ta 0.36 3.14 3.86; Ta 1.09 -4.66 1.52; Ta 3.82 -2.89 1.59; Ta -4.29 -2.17 1.63; Ta -2.79 -1.37 4.02; Si -3.56 -3.59 -0.50; Si -3.54 0.61 -3.63; Co 2.14 1.71 -4.44; Ta 2.92 1.89 3.89; Si 3.95 0.66 -3.47; Si -5.27 -0.39 -0.45; Si -1.66 -0.44 -5.08; Ta 4.38 2.68 1.63; Si -1.70 3.88 -3.40; Si -0.07 5.12 -1.86; Si -1.70 -4.86 -1.94; Si 2.11 -0.47 -5.06; Si 5.64 -0.25 -0.45; Si 0.24 2.80 -5.12; Si 2.22 3.84 -3.81; Co -3.58 -1.55 -4.40; Ta 2.44 -3.80 3.91; Co 3.97 -1.54 -4.20; Si -5.44 1.64 -1.97; Si 0.21 -3.66 -4.96; Si 2.07 5.86 -0.63; Co -5.61 -2.62 -0.97; Si 5.77 1.78 -1.90; Co 0.24 4.93 -4.07; Ta -1.30 -0.55 6.25; Ta -2.95 -4.22 3.91; Ta 1.54 1.09 6.23; Ta -1.77 -6.11 1.60; Ta 1.27 -1.80 6.24; Co -1.67 -4.82 -4.21; Ta -5.35 -0.12 3.91; Si 0.24 -1.48 -6.51; Ta -0.37 -5.41 3.91; Ta -1.06 2.31 6.22; Si -3.55 2.80 -4.99; Ta 5.54 0.67 3.98; Ta 3.15 4.76 3.88; Ta 5.31 -2.18 3.93; Si -1.63 1.71 -6.56; Si -5.47 -2.63 -3.48; Ta -6.82 -0.97 1.47; Ta 6.78 -1.42 1.50; Si 4.05 2.79 -5.11; Co -5.45 1.72 -4.22; Si 2.12 1.73 -6.68; Si -3.55 -3.74 -5.05; Ta 6.92 1.46 1.53; Ta -1.54 -3.40 6.24; Ta -3.92 0.67 6.22; Co 5.87 1.72 -4.18; Co -7.33 0.62 -0.97; Ta -5.55 -2.98 3.94; Si -5.41 -0.41 -5.14; Ta 4.11 -0.16 6.25; Ta 1.73 3.92 6.19; Co -1.63 -0.44 -7.39; Si 5.87 -0.45 -4.93; Co 2.11 -0.45 -7.38; Si -3.54 -1.51 -6.66; Si 3.96 -1.50 -6.49; Si -7.34 -1.49 -2.06; Co 7.69 0.67 -0.94; Ta -4.14 -2.18 6.24; Co 0.22 2.87 -7.46; Ta -3.65 3.50 6.24; Ta 4.33 2.70 6.23; Co 0.24 -3.62 -7.23; Si -7.30 0.64 -3.43; Si 2.09 6.07 -5.00; Si 0.23 4.99 -6.43; Ta -0.83 5.14 6.27; Si 0.25 0.64 -8.17; Si -1.69 -4.75 -6.50; Si 7.72 0.65 -3.39; Co -7.23 -1.49 -4.32; Co -3.56 2.78 -7.27; Ta 0.12 0.27 8.57; Si -5.42 1.75 -6.50; Si -1.62 -2.62 -8.12; Si 2.15 -2.61 -8.10; Co 4.02 2.81 -7.40; Si -1.74 3.95 -7.76; Si -3.47 0.65 -8.16; Ta -2.46 1.39 8.47; Ta 2.64 -0.92 8.49; Si 5.89 1.76 -6.52; Co -3.53 -3.69 -7.38; Ta 8.10 -0.55 3.90; Ta -0.10 -2.68 8.62; Si 4.04 0.61 -8.11; Ta -2.68 -1.39 8.57; Ta 0.28 3.16 8.60; Ta -6.48 1.88 6.26; Ta -6.71 -0.96 6.23; Co -5.42 -0.38 -7.49; Ta 2.96 1.87 8.57; Si 2.17 3.90 -8.16; Co 5.90 -0.39 -7.22; Ta 6.91 1.46 6.24; Co 2.05 6.03 -7.28; Si -1.56 -0.48 -9.65; Si 2.19 -0.50 -9.64; Ta -2.99 -4.18 8.49; Si -7.26 -1.54 -6.60; Ta -2.36 4.26 8.66; Si 0.53 2.73 -9.69; Si -5.38 -2.61 -8.17; Ta -5.36 -0.10 8.60; Ta 3.18 4.65 8.47; Si 0.38 -3.65 -9.50; Ta 5.54 0.58 8.62; Ta -5.00 2.72 8.63; Si -3.47 2.76 -9.53; Ta 0.64 5.98 8.63; Co 0.28 0.63 -10.56; Ta -5.52 -2.98 8.57; Si -0.70 -1.17 10.61; Co -1.38 3.87 -9.89; Si -7.39 0.71 -7.77; Si 1.30 1.91 10.58; Si 4.07 2.77 -9.65; Si -3.45 -3.76 -9.64; Co -1.51 -2.77 -10.47; Si -5.11 -0.52 -9.69; Co 2.28 -2.62 -10.60; Ta -9.30 0.26 6.23; Co -3.35 0.59 -10.66; Si 6.02 -0.40 -9.50; Si 7.78 0.65 -8.11; Co 4.13 0.49 -10.47; Si -2.52 2.34 10.74; Si 3.45 -1.39 10.77; Si 2.17 6.01 -9.53; Si -4.33 -1.35 10.58; Co 2.29 3.85 -10.66; Ta -7.99 1.00 8.66; Si -0.77 5.24 10.59; Si 4.94 2.08 10.61; Si -2.19 -4.64 10.77; Co -5.36 -2.62 -10.56; Co -7.02 0.61 -9.89; Si -6.41 1.99 10.59; Co 7.91 0.64 -10.60; Si -8.16 -0.91 10.74"}, "run_times": ["relaxations with the learned potential PET-MAD, which propose the guest's sites, 3 runs (96 to 184 atoms): 84 to 597 s each on 16 vCPUs (AMD EPYC).", "r²SCAN relaxation, 3 runs (96 atoms): 70 to 109 s each on 8 vCPUs (AMD EPYC, Intel Xeon).", "r²SCAN single point, with a search for lower electronic states, in the DFT code, 4 runs (96 atoms): 340 to 477 s each on 8 vCPUs (AMD EPYC).", "PBEsol stresses of the perfect crystal, for its lattice, in the DFT code (3 atoms): 6 s on 16 vCPUs (AMD EPYC).", "PBEsol single point, with a search for lower electronic states, in the DFT code, 2 runs (96 atoms): 176 to 187 s each on 8 vCPUs (AMD EPYC).", "RPBE stresses of the perfect crystal, for its lattice, in the DFT code (3 atoms): 6 s on 16 vCPUs (AMD EPYC).", "RPBE single point, with a search for lower electronic states, in the DFT code, 2 runs (96 atoms): 163 to 268 s each on 8 vCPUs (AMD EPYC).", "r²SCAN relaxation, 12 runs (184 atoms): 357 to 2,799 s each on 16 vCPUs (AMD EPYC, Intel Xeon).", "r²SCAN single point, with a search for lower electronic states, in the DFT code, 6 runs (184 atoms): 1,592 to 2,860 s each on 16 vCPUs (AMD EPYC, Intel Xeon).", "PBEsol single point, with a search for lower electronic states, in the DFT code (184 atoms): 976 s on 16 vCPUs (Intel Xeon).", "PBEsol single point, with a search for lower electronic states, in the DFT code, 2 runs (184 atoms): 32 to 48 s each on one H200.", "RPBE single point, with a search for lower electronic states, in the DFT code (184 atoms): 1,159 s on 16 vCPUs (Intel Xeon).", "RPBE single point, with a search for lower electronic states, in the DFT code, 2 runs (184 atoms): 38 to 48 s each on one H200.", "r²SCAN relaxation (184 atoms): 28 s on one H200.", "r²SCAN single point, with a search for lower electronic states, in the DFT code (184 atoms): 106 s on one H200.", "r²SCAN single point, with a search for lower electronic states, in the DFT code, 2 runs (184 atoms): 2,978 to 2,997 s each on 32 vCPUs (AMD EPYC 9755, Intel Xeon).", "PBEsol single point, with a search for lower electronic states, in the DFT code, 2 runs (184 atoms): 42 to 47 s each on one H100.", "RPBE single point, with a search for lower electronic states, in the DFT code, 2 runs (184 atoms): 44 to 51 s each on one H100.", "r²SCAN relaxation (324 atoms): 15 s on one H100.", "r²SCAN single point, with a search for lower electronic states, in the DFT code, 2 runs (324 atoms): 81 to 87 s each on one H100."]}